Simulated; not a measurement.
{"series": "Exchange of OtBu in Sn(OtBu)4 with a co-reactant, in the gas", "what_changes": "the co-reactant", "about": "These values are gathered from the members' own records, and the series may have further members that aren't given here. A pair of members is compared in the methods that have both. The methods disagree on it if two put it in opposite orders, each by more than any stated margin, and it's otherwise too close to tell if one is within that margin. Signs are counted likewise. A percentage is null where the mean size is within the margin. Agreement between methods doesn't show that they're right.", "quantities": [{"quantity": "the reaction's enthalpy at 298 K, in kJ/mol", "methods_and_checks": ["Single points, in Gaussian bases, on PBE0-D3(BJ) structures, with shared vibrational and spin–orbit terms. CCSD(T) is in a triple-zeta basis, with MP2's correction to quadruple zeta. A member may never have been made. The check that follows covers only the members that are marked as within it. On 30 measured exchange enthalpies (nearly all the mean, per ligand, of replacing all of a centre's halides, methyls or hydrides with HF or water), ωB97M-V is off by a mean of 5 kJ/mol (11%), and passes the marks that were set beforehand."], "members": [{"member": "HF, which leaves F on the centre and gives H–OtBu", "ωB97M-V": -22.2, "PBE0-D3(BJ)": -23.8, "r²SCAN-D4": -30.0, "ωB97M(2)": -22.0}, {"member": "NH3, which leaves NH2 on the centre and gives H–OtBu", "ωB97M-V": 34.8, "PBE0-D3(BJ)": 30.3, "r²SCAN-D4": 36.3, "ωB97M(2)": 36.3}, {"member": "H2O, which leaves OH on the centre and gives H–OtBu", "ωB97M-V": 12.5, "PBE0-D3(BJ)": 9.6, "r²SCAN-D4": 8.6, "ωB97M(2)": 12.2}, {"member": "H2S, which leaves SH on the centre and gives H–OtBu", "ωB97M-V": -21.5, "PBE0-D3(BJ)": -32.5, "r²SCAN-D4": -23.7, "ωB97M(2)": -20.9}], "agreement": {"margin": 4.0, "all methods": {"on_each_member's_sign": {"agree": 4, "disagree": 0}, "on_each_pair's_order": {"agree": 5, "disagree": 1}}, "PBE0-D3(BJ) against ωB97M-V": {"on_each_member's_sign": {"agree": 4, "disagree": 0}, "on_each_pair's_order": {"agree": 5, "disagree": 0, "too_close_to_tell": 1}, "mean_difference": -5.0, "mean_absolute_difference_as_percent_of_the_mean_size": 22.0, "mean_absolute_difference_in_changes_between_members_as_percent_of_their_mean_size": 14.5}, "r²SCAN-D4 against ωB97M-V": {"on_each_member's_sign": {"agree": 4, "disagree": 0}, "on_each_pair's_order": {"agree": 5, "disagree": 0, "too_close_to_tell": 1}, "mean_difference": -3.1, "mean_absolute_difference_as_percent_of_the_mean_size": 16.9, "mean_absolute_difference_in_changes_between_members_as_percent_of_their_mean_size": 14.4}, "ωB97M(2) against ωB97M-V": {"on_each_member's_sign": {"agree": 4, "disagree": 0}, "on_each_pair's_order": {"agree": 5, "disagree": 0, "too_close_to_tell": 1}, "mean_difference": 0.5, "mean_absolute_difference_as_percent_of_the_mean_size": 2.9, "mean_absolute_difference_in_changes_between_members_as_percent_of_their_mean_size": 2.8}}}, {"quantity": "the saddle point's enthalpy over the separate reactants at 298 K, in kJ/mol", "methods_and_checks": ["Single points, in Gaussian bases, on PBE0-D3(BJ) structures, with shared vibrational and spin–orbit terms. CCSD(T) is in a triple-zeta basis, with MP2's correction to quadruple zeta. A member may never have been made. The check that follows covers only the members that are marked as within it. A check on 9 measured activation energies (of β-hydride elimination from alkyls of B, Al and Ga, and of the decay of SiH4, Si2H6 and GeH4) missed its marks, as only 5 gave a saddle in PBE0. With ωB97M-V added for such saddles, 9 of the same cases give one, and ωB97M-V is off by a mean of 10 kJ/mol (6.3%), and most on Si2H6, whose saddle lies under its products. Its changes between like molecules are 83% off, and too few are clear for a verdict. Any complex of the two reactants isn't calculated here. Where a Lewis acid meets a base such as NH3 or H2O, the barrier from their complex can be higher by 100 kJ/mol or more."], "members": [{"member": "HF, which leaves F on the centre and gives H–OtBu", "note": "The saddle lies below the separate reactants, which first bind to each other. In enthalpy the saddle lies below the separate products, so parting those takes more than this barrier.", "ωB97M-V": -24.1, "PBE0-D3(BJ)": -24.7, "r²SCAN-D4": -37.5, "ωB97M(2)": -18.7}, {"member": "NH3, which leaves NH2 on the centre and gives H–OtBu", "note": "In enthalpy the saddle lies below the separate products, so parting those takes more than this barrier.", "ωB97M-V": 32.6, "PBE0-D3(BJ)": 23.3, "r²SCAN-D4": 20.8, "ωB97M(2)": 36.6}, {"member": "H2O, which leaves OH on the centre and gives H–OtBu", "note": "In enthalpy the saddle lies below the separate products, so parting those takes more than this barrier.", "ωB97M-V": 9.2, "PBE0-D3(BJ)": 4.8, "r²SCAN-D4": -4.5, "ωB97M(2)": 13.1}, {"member": "H2S, which leaves SH on the centre and gives H–OtBu", "ωB97M-V": 30.5, "PBE0-D3(BJ)": 15.5, "r²SCAN-D4": 12.2, "ωB97M(2)": 32.8}], "agreement": {"margin": 4.0, "all methods": {"on_each_member's_sign": {"agree": 3, "disagree": 1}, "on_each_pair's_order": {"agree": 5, "disagree": 0, "too_close_to_tell": 1}}, "PBE0-D3(BJ) against ωB97M-V": {"on_each_member's_sign": {"agree": 4, "disagree": 0}, "on_each_pair's_order": {"agree": 5, "disagree": 0, "too_close_to_tell": 1}, "mean_difference": -7.32, "mean_absolute_difference_as_percent_of_the_mean_size": 30.4, "mean_absolute_difference_in_changes_between_members_as_percent_of_their_mean_size": 25.1}, "r²SCAN-D4 against ωB97M-V": {"on_each_member's_sign": {"agree": 3, "disagree": 1}, "on_each_pair's_order": {"agree": 5, "disagree": 0, "too_close_to_tell": 1}, "mean_difference": -14.3, "mean_absolute_difference_as_percent_of_the_mean_size": 59.3, "mean_absolute_difference_in_changes_between_members_as_percent_of_their_mean_size": 10.3}, "ωB97M(2) against ωB97M-V": {"on_each_member's_sign": {"agree": 4, "disagree": 0}, "on_each_pair's_order": {"agree": 5, "disagree": 0, "too_close_to_tell": 1}, "mean_difference": 3.9, "mean_absolute_difference_as_percent_of_the_mean_size": 16.2, "mean_absolute_difference_in_changes_between_members_as_percent_of_their_mean_size": 4.9}}}]}